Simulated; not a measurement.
{"step": "Co(EtCp)2* → Co(EtCp)* + (EtCp)*", "covered_by": "I*, 7 in the cell, or 4.7 a nm²", "abbreviations": {"EtCp": "ethylcyclopentadienyl, C7H9"}, "face": "CoSi₂(111)", "about": "Part of a network of reactions for the thermal atomic layer deposition of CoSi2 on itself. The slab was cut from the crystal at rev-vdW-DF2's lattice (a = 5.349 Å), and is 10.7 Å thick, with its lowest 50% of atoms held and Si outermost. In rev-vdW-DF2 it had the lowest surface energy of 18 endings of 9 low-index faces that aren't polar, each in its smallest cell, at chemical potentials midway between those of the film's equilibria with its two neighbouring solids. In rev-vdW-DF2's tests of this slab with Cl, CO and an adatom, a finer k-mesh than the energies' moved an energy of adsorption by up to 0.02 eV (1.6%), a wider cell (where the site was the same) by 0.01 eV (1.2%), and more held layers by 0.09 eV (7.5%), where the percentages are of those energies' mean size.", "method": "Plane-wave PAW DFT in our DFT code. rev-vdW-DF2 made the structures and vibrations, from starts that learned potentials proposed, and r²SCAN+rVV10, optB88-vdW and RPBE are single points on those structures. optB88-vdW is close kin to rev-vdW-DF2, so their agreement shows little. RPBE has no dispersion, so it binds large fragments too weakly, to the slab and to each other. A star marks what is adsorbed. Energies are electronic, with no zero-point energy unless they say so. PET-MAD ran with D3 dispersion. The slab is Co48Si96, with its lowest 72 atoms held, in a cell of 1.49 nm² by 32.5 Å, with a dipole correction. Its k-mesh is 2×2 shifted for structures and 3×3 shifted for energies, which are extrapolated from a Gaussian smearing of 0.2 eV. Each energy had a search for lower electronic states. rev-vdW-DF2's also tested for a magnet, and the other methods have spin only where it found one. In a bond or a structure the slab's atoms are marked (s) and the layer's (l), and z is from the slab's highest atom under the layer alone. Atoms count as bonded within 1.22 times the sum of their covalent radii plus 0.1 Å, and hollows of different stacking aren't told apart. Wavenumbers are with the slab held still, so by the reduced mass the stretch of a bond to one of its atoms is too low, by up to about half where that atom is much the lighter. The layer is held still too, so the stretch of a heavy atom's bond to one of its light atoms can be several times too low. The layer's copies are spectators, and whatever the equation names is added to them. Every structure has that same count, which stay whole on the slab but are arranged anew, and its energy is taken against the layer alone, as its own search arranged it, which needn't be the lowest way. What is added can squeeze the spectators into the rest of a small cell, which can cost more than on a wide face at this coverage. Only a metal atom that is added, bare or in a complex, may bond to spectators, and not if one of its ligands is their like. Any other bond to one counts as another species, and so as another step. Whether such a layer would form, or last at a process's temperature, isn't tested here. Each reactant and product is at its lowest found, in a cell of its own with the whole layer. But Co(EtCp)2* was sought by landing the free molecule, so a lower form may lie behind a barrier. A path may pass through such a form, and the values still count from the given one.", "the_layer_alone_in_rev-vdW-DF2": {"copies_by_their_bonds": {"I to 1 Co and 1 Si": 7}}, "search": "The learned potential PET-MAD began 32 scans, tried tops in 32 further arrangements of the spectators, and refined the lowest. DFT tried 3 of its lowest paths, and a lower one may exist. Moves between sites, of the spectators too, are taken to be faster than the step.", "known_errors": ["Against 15 barriers of small molecules on Ru, Rh, Ir and NiAl, derived from measurements (three are those of functionals that match molecular beams, one of them RPBE), the mean absolute error was 0.41 eV (46% of the mean size) in rev-vdW-DF2, 0.50 (55%) in r²SCAN+rVV10, 0.35 (39%) in optB88-vdW and 0.16 (18%) in RPBE. On average rev-vdW-DF2 put the 7 from the gas 0.56 eV (77%) too low, the 5 splittings on the surface 0.29 eV (31%) too low and the 3 recombinations 0.28 eV (22%) too high. In rev-vdW-DF2, 29 differences between them of over 0.2 eV (0.87 on average) were 58% off, and 86% had the right sign. So rev-vdW-DF2 missed our pass mark (0.2 eV and 25%, with differences under 50% off and 85% right in sign). RPBE met it. Trends between faces are barely tested. No measured case had a halogen, a precursor or a large ligand, or was on Mo or a silicide.", "In all 26 whole reactions that were checked against tabulated enthalpies (of metal halides, carbonyls and RuO₄), all four methods put the way from the gaseous precursor to the film too far uphill, by a mean 1.6 to 1.9 eV a molecule (47% to 57% of the mean size). Their spread doesn't show this error, and how it's shared among the steps is unknown.", "That check is of clean faces. Among spectators only two values were checked, water's binding among O on Ru and CO's barrier to burning among O on Rh (with 0.44 of a layer, against the measured 0.5), and the mean absolute error was 0.18 eV (20% of the mean size) in rev-vdW-DF2, 0.33 (37%) in r²SCAN+rVV10, 0.18 (21%) in optB88-vdW and 0.27 (30%) in RPBE. These are too few for a pass.", "A lower arrangement may exist. A fragment that is no step's reactant has seldom had such a start.", "Of 161 random states and tops on covered faces, a search twice as long from another seed found one lower by over 0.1 eV for 29 (18%), by 1.12 eV at most, and only a higher one for 25. It found one for 1 of the 2 that had none.", "In 14 random cases with no spin in the narrower cells, VASP's r²SCAN+rVV10 gave the saddles' heights over their two ends within 0.008 eV of this program's on average (1.0% of their mean size), and 0.04 eV at worst."], "outcome": "The top is a saddle that was converged on DFT's forces, with a negative curvature along its mode. DFT relaxations from its two sides gave the structures before and after it. Those could stop at 0.05 eV/Å, so either may be a shelf and no true minimum. It's the highest point of a path of several stages, not all of which DFT followed.", "top_above_the_reactants_eV": {"covered": {"rev-vdW-DF2": 2.44, "r²SCAN+rVV10": 2.1, "optB88-vdW": 2.43, "RPBE": 2.92, "range": "0.82 eV, 33% of their mean size (0.34 eV without RPBE)"}, "clean": {"rev-vdW-DF2": 2.12, "r²SCAN+rVV10": 2.06, "optB88-vdW": 2.04, "RPBE": 2.23}}, "top_above_the_free_molecule_eV": {"covered": {"rev-vdW-DF2": 0.88, "r²SCAN+rVV10": 0.7, "optB88-vdW": 0.59, "RPBE": 2.91, "range": "2.32 eV, 183% of their mean size (0.29 eV without RPBE)", "signs": "agree"}, "clean": {"rev-vdW-DF2": 0.28, "r²SCAN+rVV10": 0.1, "optB88-vdW": 0.09, "RPBE": 1.66}}, "rise_of_the_top_from_the_clean_face_eV": {"rev-vdW-DF2": 0.6, "r²SCAN+rVV10": 0.6, "optB88-vdW": 0.5, "RPBE": 1.25, "range": "0.75 eV, 102% of their mean size (0.10 eV without RPBE)", "signs": "agree"}, "rates": {"about": "By transition-state theory, at kT/h over the highest in free energy of the top and the two sides, with no tunnelling, diffusion or count of equivalent paths. Where two fragments meet, a constant is per site, and is to be multiplied by both coverages. The adsorbate's atoms vibrate harmonically on a rigid slab, with imaginary modes and those under 50 cm⁻¹ raised to that, which understates the entropy of what is loosely bound. They leave out the layer's own vibrations and the entropy of its arrangements. The products apart have no energy here, so no rise to them is counted.", "°C": [200, 300, 400], "forward": {"rev-vdW-DF2_zero_point_change_to_the_top_eV": -0.15, "rev-vdW-DF2_prefactor_over_the_top_at_300_°C_per_s": "1.7e+13", "log10_rate_constant_per_s": {"rev-vdW-DF2": [-11.3, -6.9, -3.8], "r²SCAN+rVV10": [-7.7, -3.9, -1.3], "optB88-vdW": [-11.2, -6.9, -3.8], "RPBE": [-16.4, -11.1, -7.4], "range": [8.7, 7.2, 6.1], "range_without_RPBE": [3.6, 3.0, 2.5]}}, "from_the_gas": {"about": "Of an ideal gas that is trapped at every collision, and then either leaves or takes this step, on 15 sites a nm². It assumes a free way to where the path begins, which may be a ready hole in the layer, so the real chance may be orders of magnitude lower.", "collisions_per_site_and_s_at_10_Pa": [5200.0, 4700.0, 4300.0], "log10_chance_per_collision_if_the_way_in_is_free": {"rev-vdW-DF2": [-15.3, -13.5, -12.3], "r²SCAN+rVV10": [-13.4, -11.9, -10.9], "optB88-vdW": [-12.2, -11.0, -10.1], "RPBE": [-36.9, -31.4, -27.5], "range": [24.7, 20.4, 17.4], "range_without_RPBE": [3.1, 2.5, 2.2]}}}, "in_rev-vdW-DF2": {"apart": {"Co(EtCp)2*": "it lies clear of the slab"}, "along_the_path": {"before": {"eV_against_the_top_on_the_structures_mesh": -0.79, "parting_Co1–C28_Å": 2.17, "bonded": "C to 1 Si; Co to a spectator's I"}, "top": {"eV_against_the_top_on_the_structures_mesh": 0.0, "parting_Co1–C28_Å": 2.98, "bonded": "C to 1 Si; Co to a spectator's I"}, "after": {"eV_against_the_top_on_the_structures_mesh": -0.79, "parting_Co1–C28_Å": 4.43, "bonded": "Co to 1 Si; C to 1 Si; Co to a spectator's I (×2)"}}, "at_the_top": {"bonds_to_the_slab_Å": {"C28–Si(s)": [2.0]}, "own_bonds_Å": {"C2–C6": 1.53, "Co1–C9": 2.1, "C6–C9": 1.5, "Co1–C10": 2.07, "C9–C10": 1.45, "Co1–C12": 2.08, "C10–C12": 1.43, "Co1–C14": 2.07, "C12–C14": 1.43, "Co1–C16": 2.1, "C9–C16": 1.43, "C14–C16": 1.43, "C18–C22": 1.53, "C22–C25": 1.5, "C25–C26": 1.37, "C26–C28": 1.48, "C28–C30": 1.49, "C25–C32": 1.46, "C30–C32": 1.37}, "bader_charge_e": -0.32, "bader_charges_e": {"Co1": 0.54, "C2": 0.03, "C6": 0.07, "C9": -0.09, "C10": -0.12, "C12": -0.11, "C14": -0.12, "C16": -0.11, "C18": 0.03, "C22": 0.06, "C25": -0.03, "C26": -0.06, "C28": -0.53, "C30": -0.06, "C32": -0.06}, "work_function_eV": {"the_layer_alone": 4.49, "with_it": 4.16}, "moment_of_the_cell_μB": 1.57, "wavenumbers_cm-1": "59i 40 42 53 56 62 71 76 86 91 111 129 134 171 187 223 235 251 267 297 329 349 352 415 416 544 550 572 620 623 649 698 746 760 768 780 789 801 810 826 843 856 870 879 889 940 967 968 982 1008 1023 1030 1040 1042 1051 1057 1069 1172 1179 1189 1215 1230 1246 1255 1285 1302 1325 1345 1357 1360 1364 1382 1413 1420 1432 1441 1447 1450 1452 1457 1546 2645 2863 2904 2936 2938 2946 2959 3000 3007 3008 3013 3103 3114 3126 3136 3143 3144 3145", "to_the_nearest_spectators_Å": ["Co1–I(l) 2.47", "H27–I(l) 3.05", "H15–I(l) 3.06"], "structure_Å": "Co1 0.00 0.00 3.33; C2 -2.36 -2.08 5.53; H3 -2.58 -2.04 4.46; H4 -2.72 -3.05 5.91; H5 -2.95 -1.29 6.02; C6 -0.87 -1.92 5.80; H7 -0.69 -1.98 6.89; H8 -0.31 -2.76 5.36; C9 -0.28 -0.63 5.31; C10 1.13 -0.42 5.01; H11 1.90 -1.18 5.07; C12 1.31 0.94 4.63; H13 2.25 1.41 4.34; C14 0.03 1.57 4.66; H15 -0.18 2.61 4.40; C16 -0.94 0.61 5.10; H17 -2.01 0.79 5.18; C18 -6.05 2.60 4.92; H19 -6.58 1.65 4.73; H20 -5.34 2.43 5.74; H21 -6.79 3.33 5.25; C22 -5.33 3.09 3.66; H23 -6.08 3.23 2.86; H24 -4.89 4.09 3.83; C25 -4.26 2.17 3.16; C26 -3.05 2.53 2.63; H27 -2.66 3.54 2.55; C28 -2.36 1.33 2.09; H29 -1.27 1.25 2.35; C30 -3.25 0.21 2.49; H31 -3.04 -0.84 2.30; C32 -4.37 0.72 3.07; H33 -5.23 0.14 3.42; Si(s) -2.25 1.44 0.10; I(l) -0.14 -2.18 2.18; I(l) -3.27 6.49 2.05; I(l) 0.20 4.56 2.07"}}, "notes": ["On the clean face, the saddle's mode hardly changes the reacting Co–C distance, so it's mainly another motion, such as a turn, a slide or an approach to the slab."], "doubts": ["Some of these results are doubtful; see the notes after them."], "notes_on_the_results": {"doubts": ["Co(EtCp)2* has no bond to the surface, but a Bader charge of +0.62 e in rev-vdW-DF2. The energy of such a transfer of charge depends on the cell's area, and these functionals tend to overstate it.", "Co(EtCp)2* on the clean face has no bond to the surface, but a Bader charge of +0.62 e in rev-vdW-DF2. The energy of such a transfer of charge depends on the cell's area, and these functionals tend to overstate it."]}, "run_times": ["a search for a fragment's layers with the learned potential PET-MAD (158 atoms): 3,680 s on 16 vCPUs (AMD EPYC).", "anneals by molecular dynamics, and relaxations with a learned potential, and not DFT (151 atoms): 76 s on one shared H100.", "relaxations with a learned potential, and not DFT (151 atoms): 1 s on one shared H100.", "rev-vdW-DF2 relaxation of a slab in our DFT code, 4 runs (151 atoms): 93 to 141 s each on 16 vCPUs (AMD EPYC).", "rev-vdW-DF2 single point on a slab in our DFT code, with a search for lower electronic states, 3 runs (151 atoms): 92 to 1,380 s each on 16 vCPUs (Intel Xeon).", "a search for a fragment's poses with the learned potential PET-MAD (177 atoms): 1,733 s on 16 vCPUs (AMD EPYC).", "a search for a step's saddles with the learned potential PET-MAD, 2 runs (177 to 184 atoms): 4,624 to 5,337 s each on 16 vCPUs (AMD EPYC).", "a search for a fragment's poses among spectators with the learned potential PET-MAD (184 atoms): 827 s on 16 vCPUs (Intel Xeon).", "rev-vdW-DF2 search for a saddle and its ends in our DFT code, with the learned potential PET-MAD choosing the steps (184 atoms): 8,089 s on 16 vCPUs (AMD EPYC).", "r²SCAN+rVV10 single point on a slab in our DFT code, with a search for lower electronic states (151 atoms): 357 s on 16 vCPUs (AMD EPYC).", "optB88-vdW single point on a slab in our DFT code, with a search for lower electronic states (151 atoms): 97 s on 16 vCPUs (AMD EPYC).", "RPBE single point on a slab in our DFT code, with a search for lower electronic states (151 atoms): 146 s on 16 vCPUs (Intel Xeon).", "rev-vdW-DF2 single point on a slab in our DFT code, with a search for lower electronic states (184 atoms): 378 s on 32 vCPUs (AMD EPYC).", "r²SCAN+rVV10 single point on a slab in our DFT code, with a search for lower electronic states (184 atoms): 838 s on 32 vCPUs (AMD EPYC).", "optB88-vdW single point on a slab in our DFT code, with a search for lower electronic states (184 atoms): 366 s on 32 vCPUs (AMD EPYC).", "RPBE single point on a slab in our DFT code, with a search for lower electronic states (184 atoms): 321 s on 32 vCPUs (AMD EPYC).", "rev-vdW-DF2 force constants of an adsorbate by finite differences in our DFT code, 6 runs (184 atoms): 2,001 to 6,620 s each on 16 vCPUs (AMD EPYC, Intel Xeon)."]}